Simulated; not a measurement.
{"formula": "RbLiBi2Mo4O16", "space_group": "C2/c", "property": "spin–orbit splittings at the band edges", "method": {"name": "r²SCAN with spin–orbit coupling", "program": "dft", "known_error": "In our tests on 11 semiconductors with no atom heavier than tellurium, r²SCAN's split-off energies were typically 5% under the measured ones (in Carrier and Wei, arXiv:cond-mat/0403409), while its gaps are usually too narrow, and its spin splittings have had only one test against measurement (Sakano et al., arXiv:1205.3005)."}, "notes": ["The bands, and so the gap, were made self-consistent with spin–orbit coupling, with no atom moved.", "The crystal has an inversion, which with time reversal keeps every level twofold, so no band's spins are split.", "Coordinates of k are in the reciprocal axes of the conventional cell.", "The remaining notes are on the crystal's structure and ground state.", "With spin–orbit coupling a gap in r²SCAN is usually too narrow, so it needn't be nearer the real one than the gap without."], "caution": "The crystal's structure or ground state is in some doubt; see the notes after the results.", "values": {"r²SCAN_gap_without_the_coupling_eV": 3.17, "r²SCAN_gap_with_the_coupling_eV": 2.93, "valence_top_at": "near k = (0.4, 0.02, 0.33)", "conduction_bottom_at": "near k = (0.44, 0.1, 0)", "valence_spin_splitting_meV": 0, "valence_spin_splitting_coefficient_α_eV_Å": 0, "conduction_spin_splitting_meV": 0, "conduction_spin_splitting_coefficient_α_eV_Å": 0}, "structure": {"cell": {"a": 5.302, "b": 12.994, "c": 19.631, "beta": 93.2}, "sites": [["Rb", "4e", 0, 0.0327, 0.25], ["Li", "4e", 0, 0.315, 0.25], ["Bi", "8f", 0.0026, 0.1468, 0.0374], ["Mo", "8f", 0.0114, 0.255, 0.6496], ["Mo", "8f", 0.0227, 0.4384, 0.0927], ["O", "8f", 0.1006, 0.4075, 0.33], ["O", "8f", 0.1244, 0.1391, 0.8294], ["O", "8f", 0.1526, 0.3325, 0.0441], ["O", "8f", 0.1758, 0.2424, 0.5706], ["O", "8f", 0.2287, 0.2891, 0.7153], ["O", "8f", 0.2339, 0.4563, 0.6038], ["O", "8f", 0.2453, 0.4822, 0.4601], ["O", "8f", 0.2441, 0.3459, 0.8654]], "relaxed_in": "r²SCAN", "starting_structure": "a measured one from the Crystallography Open Database"}, "ground_state": {"method": "r²SCAN", "program": "dft", "energy_above_hull_meV_per_atom": 0, "magnetic_order": "none"}, "notes_on_the_results": {"notes": ["Without the coupling, neither edge is a threefold level that lies clear of the other bands, so no split-off energy is given.", "The remaining notes are on the crystal's structure and ground state.", "The ground state's band edges weren't searched for again with spin–orbit coupling, so its gap with that may be too wide.", "Without spin–orbit coupling, a wide gap in r²SCAN of an oxide of Bi is typically within about 10% of the measured edge of absorption."]}, "run_times": {"this_property": ["r²SCAN+SOC single point with band energies (48 atoms, 20 k-points, with a search for the band edges over many further k-points): 56 s on 16 vCPUs (AMD EPYC)."]}}